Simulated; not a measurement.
{"formula": "MgCr2Pd9", "space_group": "P4/mmm", "property": "plasma frequency and Fermi velocity", "method": {"name": "r²SCAN", "program": "The DFT code and BoltzTraP2 26.3.1", "known_error": "In our tests on 28 metals, its plasma frequencies missed the measured ones by 13% in the median and were mostly too high, most of all in the magnets Fe and FeSn, at 1.7 and 2.6 times the measured."}, "notes": ["BoltzTraP2 interpolated the bands from 2669 irreducible k-points. The sums over the Fermi surface are at 300 K, without spin–orbit coupling. The plasma frequency is Drude's, unscreened. All electrons are taken to have one mean free path λ, which isn't calculated. Correlations that make electrons heavier are left out.", "These are the figures of the magnetic order that is given, and can change much with that order.", "The remaining notes are on the crystal's structure and ground state.", "r²SCAN can give a metal moments that are too large, or that the real one lacks, and can choose the wrong order."], "structure": {"cell": {"a": 3.9, "c": 11.746}, "sites": [["Mg", "1a", 0, 0, 0], ["Cr", "2g", 0, 0, 0.3341], ["Pd", "1c", 0.5, 0.5, 0], ["Pd", "2e", 0, 0.5, 0.5], ["Pd", "2h", 0.5, 0.5, 0.3349], ["Pd", "4i", 0, 0.5, 0.1699]], "relaxed_in": "r²SCAN", "starting_structure": "a calculated one from the Alexandria database"}, "values": {"plasma_frequency_eV": 3.41, "rms_fermi_velocity_1e5_m_per_s": 2.44, "resistivity_times_mean_free_path_1e-16_ohm_m2": 12.3, "lowest_plasma_frequency_eV": 2.66, "highest_plasma_frequency_eV": 3.73, "resistivity_times_mean_free_path_along_best_axis_1e-16_ohm_m2": 10.8, "resistivity_times_mean_free_path_along_worst_axis_1e-16_ohm_m2": 17.2}, "ground_state": {"method": "r²SCAN", "program": "dft", "energy_above_hull_meV_per_atom": 0, "magnetic_order": "antiferromagnetic"}, "notes_on_the_results": {"notes": ["The plasma frequency is 3.73 eV in the ab plane and 2.66 along c, with a root mean square of 3.41. On their own k-mesh, these sums have 1.11 states per eV and atom at the Fermi level.", "The resistivity times λ is 10.8 × 10⁻¹⁶ Ω m² in the ab plane and 17.2 along c, with a harmonic mean of 12.3."]}, "run_times": {"this_property": ["r²SCAN single point with band energies, 34 runs (24 atoms, 243 k-points, spin-polarised): from 42 s (bands at 30 k-points) to 2.6 min (bands at 184 k-points) on 16 vCPUs, summing to 56 min.", "BoltzTraP2, band interpolation and Boltzmann transport, 6 runs (24 atoms): from 4 s (38 bands, 30 irreducible k-points) to 70 s (40 bands, 2,669 irreducible k-points) on 4 vCPUs (Intel Xeon), summing to 1.9 min.", "Together these used 15 vCPU-hours."]}}